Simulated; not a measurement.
{"reaction": "[Co(H₂O)₆]³⁺ + C₃H₃N₂⁻ ⇌ [Co(C₃H₄N₂)(OH)(H₂O)₄]²⁺ + H₂O", "what": "Binding of C₃H₃N₂⁻, to give Co(III) with 1 × imidazole, at a net charge of +2", "ligand": {"name": "imidazole", "as_a_neutral_molecule": "C₃H₄N₂", "SMILES_without_its_movable_protons,_and_with_its_donors_numbered": "c1c[n-:1]c[n:2]1"}, "about": "An equilibrium in water at 25 °C and infinite dilution, of the sort that decides what wet etches, cleans and polishes dissolve and keep in solution. A complex here has one central atom, and is given in its lowest form found, with whatever number of bound waters that has. Ions and ligands are crossed to fill series, so many of these species would really precipitate, polymerise or react further, or form too slowly to be seen, and none of that is considered.", "series": ["Binding of C₃H₃N₂⁻, to give M(III) with 1 × imidazole, at a net charge of +2", "Binding of L, with a charge of −1, to give Co(III) with 1 × L, at a net charge of +2", "Binding of C₃H₃N₂⁻, to give Co(III) with n × imidazole, at a net charge of +3 − n"], "method": {"solvent": "There are two models of the water, both inside a continuum. The fuller one gives each solute 12 explicit outer waters, beyond any that are bound to its centre. The other has no outer waters. The continuum has no hydrogen bonds, and hydrates small or highly charged ions too weakly, so without outer waters a reaction that neutralises charge is often too favourable by many powers of ten.", "structures": "The learned potential OrbMol-v2, with a cheap continuum and corrections from DFT, searched the number of bound waters, the donors, the protons' places, the shape and the conformation. The lowest forms were then relaxed in B3LYP-D4 by PySCF, in C-PCM water with SMD's radii, with def2-SVP on H to F, def2-TZVP on heavier atoms (less the main groups' f functions), and diffuse functions on N, chalcogens and halogens. They were ranked by their free energy in ωB97M-V, the main method, less 8 kJ/mol for each bound water, which is our estimate of its gain from outer waters. The lowest was given outer waters, as were any close second and any likely form with one or two more bound waters, which may last only among outer ones. The lowest of those was then taken, by that method and the potential's vibrations, or by DFT's own where those were in doubt. It's used in every method. The model with no outer waters uses the form from which that cluster was begun, which needn't be its own lowest. Except under its clusters, a species is described below as it is with no outer waters.", "outer_waters": "The learned potential searched about 250 arrangements of the outer waters on that form, and B3LYP-D4 relaxed the whole of the likeliest cluster in which the solute keeps its protons and ligands. Its vibrations are from one-sided differences of DFT's forces, less the potential's estimate of their anharmonic error. A solute X has the chemical potential of X(H₂O)₁₂, less that of (H₂O)₁₂ at a twelfth of the liquid's concentration. One minimum so stands for the liquid's many arrangements. Bound waters may come off as it relaxes, which leaves more than 12 outer ones, and those further ones are subtracted at water's own chemical potential. The solute's conformation isn't searched again among the waters, so it may keep an inner hydrogen bond that they would really open. A free ligand, or an ion with only water's ligands, usually has the mean of two or three independent searches. Any CCSD(T) value with outer waters is ωB97M-V's, plus what CCSD(T) changes in the reaction without them, in which each proton is for this counted as H₃O⁺ less H₂O. There is none if a species has another form among the waters.", "free_energies": "All methods share the terms for nuclear motion: a rigid rotor with B3LYP-D4's unscaled harmonic vibrations, from differences of its forces, with Grimme's free-rotor entropy for modes under about 100 cm⁻¹. Small imaginary wavenumbers, which waters' nearly free turns often give, count as real. The terms include the spin's multiplicity and the symmetry number, which for a complex and its clusters is that of its donors on the nearest ideal polyhedron, halved if it's chiral and its ligand isn't. A linear complex has the whole molecule's, if that is larger. Other forms, conformers and orbital degeneracy aren't counted. Solutes are at 1 mol/L, and water is the pure liquid.", "stand_ins": "So it searched again, with a closed-shell element standing in for the centre, for the forms of [Co(C₃H₄N₂)(OH)(H₂O)₄]²⁺. DFT relaxed both results with the real element, and the second was taken if it was clearly lower or a new form.", "energies": "Final energies are single points by PySCF, in the def2-TZVPD basis with density fitting, in SMD's continuum of water at 25 °C, with SMD18's radii for Br and I and at least 2 Å for each metal. Elements past Kr have def2's scalar-relativistic core potentials, and there is no other relativity, no spin–orbit coupling and no counterpoise correction. The second continuum is C-PCM, with 1.2 times the van der Waals radii (1.32 Å for H, and at least 2.4 Å for metals) and no surface tensions. The values in a vacuum are on the same structures. There most ions with two or more negative charges don't bind their last electrons, which only the basis holds in. CCSD(T) is a composite estimate of its basis limit in a vacuum, with ωB97M-V's solvation energy added: Hartree–Fock in quadruple zeta, MP2's correlation extrapolated from triple and quadruple zeta (both by PySCF), and Psi4's DLPNO-CCSD(T) less its local MP2 in triple zeta, with its normal cut-offs, but for a tight one on pairs and looser ones on triples. The bases are jun-cc-pV(n+d)Z for H, B to F and Al to Cl, cc-pwCVnZ for the d block, and aug-cc-pwCVnZ less its highest diffuse shell for the heavier p block, with core potentials from Cu on. The d block's outer cores and the heavier p block's d shells are correlated, and other cores are frozen. On 14 small reactions of ours, the local approximation was 0.014 eV (0.6% of their mean size) from canonical CCSD(T) on average, and at most 0.04 eV (3%), and bound every complex a little too weakly.", "water": "With outer waters, a water molecule's chemical potential is the step from (H₂O)₁₂ to (H₂O)₁₃, by the means of about 16 searches of each. Without them, it's that of one molecule in the continuum, at 55.34 mol/L.", "properties": "Charges, spins and Wiberg's bond orders are of ωB97M-V's orbitals in SMD, in intrinsic atomic orbitals that are built on the free atoms' Hartree–Fock orbitals. The frontier levels are that calculation's too, where the lowest empty one is often a diffuse state, and the dipole is about the centre of mass.", "tests": "Of 464 species that were searched again with twice the starts, 13 came out over 14 kJ/mol lower with outer waters, which is 2.5 powers of ten in a constant, and 13 as much higher. The largest fall was 25 kJ/mol. Of 925 searches of outer waters on ions that had several, 1 ended over 25 kJ/mol above their middle one, or the lower of two. Such a stray is left out, but wouldn't be noticed in a complex with a ligand, which nearly always has only one. In 189 reactions with no outer waters, ωB97M-V/def2-QZVPPD was 2.9 kJ/mol from the main method on average (4.2% of their free energies' mean size). In 189 reactions with no outer waters, ωB97M-V by Psi4 was 0.9 kJ/mol from the main method on average (1.3% of their free energies' mean size).", "runs": "The runs below include those on rival forms, whose warnings needn't apply to the forms that are used."}, "results": [{"model": "with 12 outer waters", "equation": "[Co(H₂O)₆]³⁺ + C₃H₃N₂⁻ ⇌ [Co(C₃H₄N₂)(OH)(H₂O)₄]²⁺ + H₂O", "known_error": "Against 553 binding constants that were measured, or follow from measured constants, ωB97M-V's values with 12 outer waters were 2.5 powers of ten off on average (50% of their mean size), with a mean error of +1.8. The other methods' average misses were: PBE0-D3(BJ) 3.3, r²SCAN-D4 2.9, CCSD(T) 2.5 (on 131). Between like-charged cases that differ only in the ion or the ligand, the 2741 changes were off by 67% of their measured mean size, and 92% of the 1754 of a power of ten or more had the right sign. Within one oxidation state, the 2708 changes were off by 67% of their measured mean size, and 92% of the 1736 of a power of ten or more had the right sign. The check of ωB97M-V, whose marks were 2 powers of ten, 50% and 85%, was missed. For the 270 with a ligand that we class, like this one, as binding by one donor, the mean error was +0.3, with a standard deviation of 1.9. For the 51 with this case's charges, the mean error was +0.3, with a standard deviation of 2.1. For the 2 with this ion, the mean error was +4.0. For the 24 with this ligand, the mean error was +1.0, with a standard deviation of 1.2.", "scatter": "Independent searches of one solute's outer waters scatter by about 6 kJ/mol, which here is a standard deviation of about 1.3 in the value.", "log₁₀ K of binding": {"ωB97M-V": 22.4, "PBE0-D3(BJ)": 22.5, "r²SCAN-D4": 23.0, "CCSD(T)": 25.4}, "agreement": "The 4 methods agree in sign, and span 3.0, or 13% of ωB97M-V's value. They share the structures and the model of the water, whose errors aren't in that spread."}, {"model": "with no outer waters", "equation": "[Co(H₂O)₆]³⁺ + C₃H₃N₂⁻ ⇌ [Co(C₃H₄N₂)(OH)(H₂O)₄]²⁺ + H₂O", "known_error": "Against 553 binding constants that were measured, or follow from measured constants, ωB97M-V's values with no outer waters were 9.3 powers of ten off on average (185% of their mean size), with a mean error of +9.3. The other methods' average misses were: PBE0-D3(BJ) 10.0, r²SCAN-D4 10.1, LC-ωPBE-D3(BJ) 10.4, CCSD(T) 9.1 (on 188). Between like-charged cases that differ only in the ion or the ligand, the 2741 changes were off by 121% of their measured mean size, and 93% of the 1754 of a power of ten or more had the right sign. Within one oxidation state, the 2708 changes were off by 120% of their measured mean size, and 93% of the 1736 of a power of ten or more had the right sign. The check of ωB97M-V, whose marks were 2 powers of ten, 50% and 85%, was missed. For the 270 with a ligand that we class, like this one, as binding by one donor, the mean error was +6.9, with a standard deviation of 5.1. For the 51 with this case's charges, the mean error was +10.5, with a standard deviation of 5.4. For the 2 with this ion, the mean error was +27.5. For the 24 with this ligand, the mean error was +1.2, with a standard deviation of 1.1.", "log₁₀ K of binding": {"ωB97M-V": 32.6, "PBE0-D3(BJ)": 33.8, "r²SCAN-D4": 34.1, "LC-ωPBE-D3(BJ)": 36.0, "CCSD(T)": 35.6}, "agreement": "The 5 methods agree in sign, and span 3.4, or 10% of ωB97M-V's value. They share the structures and the model of the water, whose errors aren't in that spread.", "in_another_continuum": {"ωB97M-V in C-PCM": 44.5}}], "free_energy's_parts_kJ_per_mol": {"ωB97M-V energy in a vacuum": -1621.0, "ωB97M-V SMD solvation": 1425.2, "B3LYP-D4 nuclear motion, with spin and symmetry": 9.5, "total with no outer waters": -186.3, "ωB97M-V change to the model with outer waters": 58.2, "total with 12 outer waters": -128.1}, "species": [{"species": "[Co(H₂O)₆]³⁺", "spin": "singlet", "spins_tried": ["singlet", "quintet"], "coordination_number": 6, "shape": "octahedral", "bonds_to_the_centre": [{"donor": "H₂O", "B3LYP-D4_lengths_Å": [1.91, 1.91, 1.911, 1.911, 1.911, 1.911], "ωB97M-V_bond_orders": [0.37, 0.37, 0.37, 0.37, 0.37, 0.36]}], "ωB97M-V_charges_e": {"Co": 1.54, "H₂O, on average": 0.24}, "most_positive_proton": {"on": "O", "ωB97M-V_charge_e": 0.46, "B3LYP-D4_bond_length_Å": 0.976}, "ωB97M-V_levels_eV": {"highest filled": -13.419, "lowest empty": -1.628}, "ωB97M-V_dipole_D": 0.04, "ωB97M-V_SMD_solvation_energy_kJ_per_mol": -2060.3, "CCSD_T1_diagnostic": 0.0243, "B3LYP-D4_zero_point_energy_kJ_per_mol": 414.8, "B3LYP-D4_symmetric_stretch_of_the_bonds_to_the_centre_cm⁻¹": 479, "symmetry_number": 24, "searched": {"relaxations by the learned potential": 660, "constitutions ranked by DFT": 13, "forms that DFT began to relax": 17}, "other_forms": [{"form": "[Co(H₂O)₆]³⁺", "spin": "quintet", "shape": "octahedral", "donors": {"H₂O": 6}, "free_energy_above_it_with_no_outer_waters_kJ_per_mol": {"ωB97M-V": 48.0, "PBE0-D3(BJ)": 7.3, "r²SCAN-D4": 40.2, "LC-ωPBE-D3(BJ)": 44.9}}], "its_clusters_with_outer_waters": [{"hydrogen_bonds_given_to_the_outer_waters": 12, "hydrogen_bonds_taken_from_them": 1, "ωB97M-V_charge_on_them_e": 1.0, "B3LYP-D4_bonds_to_the_centre_Å": {"H₂O": [1.903, 1.908, 1.917, 1.922, 1.932, 1.935]}, "ωB97M-V_chemical_potential_less_that_with_no_outer_waters_kJ_per_mol": -106.9}, {"hydrogen_bonds_given_to_the_outer_waters": 12, "hydrogen_bonds_taken_from_them": 2, "ωB97M-V_charge_on_them_e": 1.0, "B3LYP-D4_bonds_to_the_centre_Å": {"H₂O": [1.906, 1.911, 1.916, 1.928, 1.935, 1.939]}, "ωB97M-V_chemical_potential_less_that_with_no_outer_waters_kJ_per_mol": -105.2}, {"hydrogen_bonds_given_to_the_outer_waters": 12, "hydrogen_bonds_taken_from_them": 0, "ωB97M-V_charge_on_them_e": 1.06, "B3LYP-D4_bonds_to_the_centre_Å": {"H₂O": [1.906, 1.91, 1.916, 1.918, 1.925, 1.927]}, "ωB97M-V_chemical_potential_less_that_with_no_outer_waters_kJ_per_mol": -120.7}]}, {"species": "C₃H₃N₂⁻", "spin": "singlet", "ωB97M-V_most_negative_donor's_charge_e": -0.58, "ωB97M-V_levels_eV": {"highest filled": -7.769, "lowest empty": 1.489}, "ωB97M-V_dipole_D": 1.73, "ωB97M-V_SMD_solvation_energy_kJ_per_mol": -265.9, "CCSD_T1_diagnostic": 0.0125, "B3LYP-D4_zero_point_energy_kJ_per_mol": 152.1, "symmetry_number": 2, "searched": {"relaxations by the learned potential": 132, "constitutions ranked by DFT": 1, "forms that DFT began to relax": 1}, "its_clusters_with_outer_waters": [{"hydrogen_bonds_given_to_the_outer_waters": 0, "hydrogen_bonds_taken_from_them": 4, "ωB97M-V_charge_on_them_e": -0.36, "ωB97M-V_chemical_potential_less_that_with_no_outer_waters_kJ_per_mol": 6.2}, {"hydrogen_bonds_given_to_the_outer_waters": 0, "hydrogen_bonds_taken_from_them": 4, "ωB97M-V_charge_on_them_e": -0.37, "ωB97M-V_chemical_potential_less_that_with_no_outer_waters_kJ_per_mol": -1.5}, {"hydrogen_bonds_given_to_the_outer_waters": 0, "hydrogen_bonds_taken_from_them": 4, "ωB97M-V_charge_on_them_e": -0.36, "ωB97M-V_chemical_potential_less_that_with_no_outer_waters_kJ_per_mol": -8.1}]}, {"species": "[Co(C₃H₄N₂)(OH)(H₂O)₄]²⁺", "spin": "singlet", "spins_tried": ["singlet", "quintet"], "coordination_number": 6, "shape": "octahedral", "opposite_each_other": ["H₂O and H₂O", "H₂O and OH", "H₂O and ring N of C₃H₄N₂"], "bonds_to_the_centre": [{"donor": "ring N of C₃H₄N₂", "B3LYP-D4_lengths_Å": [1.898], "ωB97M-V_bond_orders": [0.48]}, {"donor": "OH", "B3LYP-D4_lengths_Å": [1.836], "ωB97M-V_bond_orders": [0.61]}, {"donor": "H₂O", "B3LYP-D4_lengths_Å": [1.932, 1.936, 1.971, 1.989], "ωB97M-V_bond_orders": [0.33, 0.33, 0.26, 0.24]}], "ωB97M-V_charges_e": {"Co": 1.45, "C₃H₄N₂": 0.33, "OH": -0.54, "H₂O, on average": 0.19}, "the_ligands'_movable_protons_are_on": {"ring N": 1}, "most_positive_proton": {"on": "O", "ωB97M-V_charge_e": 0.45, "B3LYP-D4_bond_length_Å": 0.974}, "ωB97M-V_levels_eV": {"highest filled": -9.572, "lowest empty": -0.448}, "ωB97M-V_dipole_D": 3.41, "ωB97M-V_SMD_solvation_energy_kJ_per_mol": -870.3, "CCSD_T1_diagnostic": 0.0273, "B3LYP-D4_zero_point_energy_kJ_per_mol": 506.1, "symmetry_number": 1, "searched": {"relaxations by the learned potential": 528, "constitutions ranked by DFT": 25, "forms that DFT began to relax": 24}, "other_forms": [{"form": "[Co(C₃H₃N₂)(H₂O)₅]²⁺", "spin": "quintet", "shape": "octahedral", "donors": {"ring N of C₃H₃N₂": 1, "H₂O": 5}, "free_energy_above_it_with_no_outer_waters_kJ_per_mol": {"ωB97M-V": -27.8, "PBE0-D3(BJ)": -38.8, "r²SCAN-D4": 41.0, "LC-ωPBE-D3(BJ)": -19.3}}, {"form": "[Co(C₃H₄N₂)(OH)(H₂O)₄]²⁺", "spin": "singlet", "shape": "octahedral", "donors": {"ring N of C₃H₄N₂": 1, "H₂O": 4, "OH": 1}, "the_ligands'_movable_protons_are_on": {"ring N": 1}, "free_energy_above_it_with_no_outer_waters_kJ_per_mol": {"ωB97M-V": 1.6, "PBE0-D3(BJ)": 1.5, "r²SCAN-D4": 2.5, "LC-ωPBE-D3(BJ)": 2.2}}], "B3LYP-D4_harmonic_wavenumbers_cm⁻¹": "51 96 121 156 170 186 190 204 213 217 228 234 243 262 281 295 312 338 402 420 441 483 590 599 610 619 654 667 680 700 744 749 752 815 854 862 890 930 972 1002 1080 1101 1143 1217 1287 1380 1465 1551 1566 1589 1591 1598 1602 3284 3297 3301 3590 3689 3700 3714 3724 3764 3769 3790 3792 3794", "B3LYP-D4_atoms_Å": "Co 0.000 0.000 0.000; C 3.432 2.109 0.611; C 2.316 1.799 -0.119; N 1.636 0.793 0.545; C 2.318 0.499 1.649; N 3.408 1.281 1.711; H 4.225 2.832 0.446; H 1.960 2.218 -1.056; H 2.052 -0.249 2.390; O 0.564 -1.693 0.433; O 0.659 -0.103 -1.813; O -0.695 0.174 1.798; O -1.669 -0.818 -0.655; O -0.830 1.758 -0.419; H 1.495 -1.802 0.184; H -1.738 -1.739 -0.347; H 0.027 -0.592 -2.371; H -0.478 -0.646 2.280; H -0.651 2.450 0.243; H 4.100 1.256 2.459; H -2.487 -0.371 -0.377; H -1.666 0.251 1.829; H 1.505 -0.578 -1.897; H -0.536 2.129 -1.269", "forms_compared_with_outer_waters": {"about": "Each is from its own search, and as DFT left it. Their free energies are by ωB97M-V and B3LYP-D4's vibrations, since the learned potential's were in doubt here.", "forms": [{"form": "[Co(C₃H₄N₂)(OH)(H₂O)₄]²⁺", "spin": "singlet", "shape": "octahedral", "donors": {"ring N of C₃H₄N₂": 1, "OH": 1, "H₂O": 4}, "the_ligands'_movable_protons_are_on": {"ring N": 1}, "free_energy_kJ_per_mol": 0}, {"form": "[Co(C₃H₃N₂)(H₂O)₅]²⁺", "spin": "quintet", "shape": "octahedral", "donors": {"ring N of C₃H₃N₂": 1, "H₂O": 5}, "free_energy_kJ_per_mol": 16}]}, "its_clusters_with_outer_waters": [{"hydrogen_bonds_given_to_the_outer_waters": 9, "hydrogen_bonds_taken_from_them": 3, "ωB97M-V_charge_on_them_e": 0.53, "B3LYP-D4_bonds_to_the_centre_Å": {"ring N of C₃H₄N₂": [1.908], "OH": [1.884], "H₂O": [1.928, 1.942, 1.947, 1.966]}, "ωB97M-V_chemical_potential_less_that_with_no_outer_waters_kJ_per_mol": -62.9}], "the_first_cluster's_B3LYP-D4_atoms_Å": "Co 0.000 0.000 0.000; C 3.592 1.863 0.568; C 2.440 1.648 -0.144; N 1.706 0.684 0.515; C 2.391 0.326 1.599; N 3.537 1.022 1.656; H 4.430 2.533 0.395; H 2.097 2.107 -1.065; H 2.083 -0.411 2.336; O 0.571 -1.774 0.278; O 0.600 -0.075 -1.831; O -0.607 0.167 1.837; O -1.757 -0.719 -0.509; O -0.571 1.825 -0.365; H 1.534 -1.801 0.173; H -2.051 -1.484 0.071; H -0.013 -0.636 -2.369; H -0.577 -0.710 2.296; H -0.872 2.388 0.401; H 4.254 0.936 2.402; H -2.514 -0.073 -0.492; H -1.548 0.492 1.908; H 1.509 -0.506 -1.909; H -1.216 1.949 -1.111; O 5.531 0.840 3.646; H 5.220 1.028 4.546; H 5.944 -0.036 3.709; O -0.406 -2.414 2.589; H 0.135 -2.334 1.746; H 0.155 -2.822 3.265; O 0.005 -3.588 -1.594; H 0.151 -2.925 -0.856; H -0.436 -4.351 -1.192; O -2.298 2.220 -2.399; H -2.382 3.139 -2.695; H -2.070 1.686 -3.208; O -3.061 1.218 2.033; H -3.696 0.905 2.694; H -3.502 1.146 1.154; O -3.846 0.982 -0.575; H -4.660 0.586 -0.922; H -3.462 1.529 -1.304; O -1.361 3.336 1.692; H -1.782 4.165 1.418; H -2.096 2.750 1.979; O 2.484 -3.769 -2.707; H 2.387 -3.904 -3.662; H 1.564 -3.805 -2.343; O 2.966 -1.192 -1.989; H 2.861 -2.123 -2.317; H 3.554 -0.755 -2.624; O -2.640 -2.684 1.037; H -1.932 -2.778 1.714; H -2.668 -3.537 0.577; O -1.682 0.669 -4.540; H -0.868 0.967 -4.975; H -1.460 -0.207 -4.157; O -1.301 -1.662 -3.058; H -1.774 -1.381 -2.246; H -0.862 -2.494 -2.764"}], "run_times": ["a search by a learned potential (OrbMol-v2, with a cheap continuum), with single points by B3LYP-D4 in C-PCM water in PySCF, 5 runs (3 to 22 atoms): 18 to 264 s each on 8 vCPUs (AMD EPYC, Intel Xeon).", "relaxation of the likeliest forms by B3LYP-D4 in C-PCM water, in PySCF, 5 runs (19 to 24 atoms): 275 to 2,140 s each on 8 vCPUs (AMD EPYC, Intel Xeon).", "a search by a learned potential (OrbMol-v2, with a cheap continuum), with single points and forces by B3LYP-D4 in C-PCM water in PySCF, 4 runs (19 to 27 atoms): 164 to 1,304 s each on 8 vCPUs (AMD EPYC, Intel Xeon).", "relaxation of the likeliest forms by B3LYP-D4 in C-PCM water, in PySCF, 2 runs (3 to 8 atoms): 17 to 31 s each on 4 vCPUs (AMD EPYC).", "vibrations by B3LYP-D4 in C-PCM water, in PySCF, 2 runs (3 to 8 atoms): 5 to 59 s each on 4 vCPUs (AMD EPYC).", "def2-TZVPD single points in PySCF, in four functionals in SMD water, and in ωB97M-V also in C-PCM and a vacuum, 18 runs (3 to 24 atoms): 11 to 1,348 s each on 4 vCPUs (AMD EPYC, Intel Xeon).", "vibrations by B3LYP-D4 in C-PCM water, in PySCF, 5 runs (19 to 24 atoms): 277 to 1,836 s each on 16 vCPUs (AMD EPYC).", "a search of outer waters by a learned potential (OrbMol-v2, with a cheap continuum), 8 runs (44 to 60 atoms): 441 to 1,279 s each on 32 vCPUs (AMD EPYC, Intel Xeon).", "relaxation with outer waters by B3LYP-D4 in C-PCM water, in PySCF, 6 runs (44 to 55 atoms): 346 to 1,268 s each on 16 vCPUs (AMD EPYC, Intel Xeon).", "vibrations with outer waters by B3LYP-D4 in C-PCM water, in PySCF, 16 runs (44 to 60 atoms): 1,259 to 2,645 s each on 32 vCPUs (AMD EPYC, Intel Xeon).", "def2-TZVPD single points in PySCF, in three functionals in SMD water, 6 runs (44 to 55 atoms): 520 to 1,646 s each on 16 vCPUs (AMD EPYC).", "a search by a learned potential (OrbMol-v2, with a cheap continuum and a closed-shell stand-in for the centre), with single points and forces by B3LYP-D4 in C-PCM water in PySCF (24 atoms): 654 s on 8 vCPUs (AMD EPYC).", "relaxation of the likeliest forms by B3LYP-D4 in C-PCM water, in PySCF (27 atoms): 2,396 s on 16 vCPUs (AMD EPYC).", "relaxation with outer waters by B3LYP-D4 in C-PCM water, in PySCF, 2 runs (60 atoms): 1,855 to 2,298 s each on 32 vCPUs (Intel Xeon).", "def2-TZVPD single points in PySCF, in three functionals in SMD water, 2 runs (60 atoms): 1,098 to 1,590 s each on 32 vCPUs (AMD EPYC)."]}